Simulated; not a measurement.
{"material": "amorphous SiO₂/largely crystalline HfO₂ with an oxide layer of 50% Po and 50% Zr", "family": "dipole layers between amorphous silica and largely crystalline hafnia", "design": {"dopant": "Zr", "codopant": "Po", "share": 50}, "added_cations_1e14_per_cm2": {"Po": 3.63, "Zr": 3.63}, "method": "Learned potentials made this structure. NEP89 quenched the two films, and PET-MAD relaxed them, and then, with every mass set to 25 u, melted the middle of the stack at 5000 K, held it at 3200 K for 4.5 ps, cooled it to 1400 K in 9 ps and then to 100 K, and relaxed it. r²SCAN at 500 eV (PAW, Γ point, dipole correction) then relaxed it for up to 12 steps, towards 0.12 eV/Å. Atoms tagged 0 stayed where the potentials put them, and those tagged 2 moved as one body. The undoped stacks' and crystalline oxides' values were calculated beforehand in the DFT code, with the same PAW files. A threshold shift is the vacuum step of a blank, which is the same stack with a layer of HfO₂, less this stack's.", "check_against_measurements": "This method missed its check: for six elements, differences between mean shifts were 0.32 V off, where 0.25 was allowed and predicting no change gives 0.44. That supports a large change's direction, and not its size. The other quantities are unchecked. No measured shift was compared for Po. No measured shift was compared for Zr.", "limits": "There is no silicon channel, gate metal or fixed charge, and the layer was put at the interface by hand. The potentials have no explicit long-range electrostatics. PET-MAD's energies favour large dipoles more than r²SCAN's do, so it probably exaggerates differences between layers. The slab's free faces can set its gap. The melt's height is fixed by an assumed volume for each oxide, which the added thickness mostly repeats.", "note": "This is one small glass. Its step scatters from glass to glass by 0.6 to 1.2 V, depending on the layer, so only the mean of many is a prediction. A state's shares are as the DFT code divides it among the atoms, and another division would give other shares.", "zero_of_the_shifts": "The blank only adds HfO₂ to HfO₂, which should shift nothing, yet its vacuum step lies 0.26 ± 0.05 V from that of the stack with no layer, for an unknown cause. So the zero of these shifts is unsure by about that much, and those from the blank were mostly more negative than the measured ones.", "threshold_shift_of_all_cells_V": {"mean": -0.656, "standard_error": 0.065, "cells": 125, "mean_from_the_stack_with_no_layer": -0.385}, "r2SCAN": {"vacuum_step_hafnia_less_silica_eV": -0.76, "slab_gap_eV": 3.47, "highest_filled_state_shares": {"O": 0.9, "Si": 0.0, "Hf": 0.03, "Po": 0.05, "Zr": 0.01}, "lowest_empty_state_shares": {"O": 0.47, "Si": 0.02, "Hf": 0.01, "Po": 0.45, "Zr": 0.05}, "threshold_shift_V": -0.506, "largest_force_left_eV_per_angstrom": 0.15, "dopants": {"Po": {"effective_coordination_number": 3.87, "oxygen_bond_angstrom": 2.084, "share_of_its_oxygens_on_Si": 0.31, "share_of_its_oxygens_on_Hf": 0.56}, "Zr": {"effective_coordination_number": 5.72, "oxygen_bond_angstrom": 2.101, "share_of_its_oxygens_on_Si": 0.35, "share_of_its_oxygens_on_Hf": 0.65}}, "Si_O_Si_bridges": 41, "oxygens_on_one_Si": 14, "O_O_bonds": 0}, "structure_from_the_learned_potentials": {"cell_angstrom": [10.5, 10.5, 29.0], "elements": "O O Si O O O O O O Si Si O Si Si Si O O O Si O O O Si O O O Si Si O O Si O O O Si O Si O O Si O O O O O Si O Si O Si Si O O Si Si Si O O O O O Si O O O O Si Si O O O O Hf O O Hf Hf O O Hf O O O Hf O O O O O O O O O Hf O O O Hf Hf O O Hf O Hf O O Hf O Hf O Hf O O O Hf O Hf Hf O O O O O Hf Hf O Hf Hf Hf Hf O O O O O O Hf O O O O Hf O O O Po O O Zr O Po O Zr O O Po Po Zr O O O O O O O O Zr O", "tags": "011110111000001011111011111000010110111000100010011000110110111011010101211221211111222112112222112221111222212121111222221121121111112211222222111111111111111111111111", "positions_angstrom": [[4.499, 5.243, 7.897], [2.033, 2.863, 9.582], [4.634, 2.254, 12.774], [6.784, 4.752, 12.867], [0.371, 6.2, 13.049], [5.368, 9.921, 7.727], [6.564, 6.128, 15.425], [10.188, 10.358, 9.715], [10.048, 5.266, 10.674], [0.792, 3.009, 8.548], [7.914, 2.068, 6.273], [8.447, 5.785, 8.407], [2.76, 0.124, 5.533], [0.438, 2.083, 5.763], [8.991, 6.248, 9.884], [2.792, 8.955, 5.12], [1.526, 4.117, 11.879], [9.58, 7.738, 9.639], [0.12, 4.856, 12.167], [7.808, 6.394, 10.944], [1.368, 8.484, 10.484], [0.823, 3.657, 5.378], [5.17, 8.121, 11.116], [5.806, 1.181, 9.673], [9.679, 9.053, 11.973], [8.068, 0.874, 10.777], [9.133, 3.12, 14.407], [3.788, 9.513, 7.92], [1.086, 4.467, 7.829], [6.609, 2.054, 5.268], [2.963, 7.455, 5.95], [4.897, 7.304, 9.699], [4.731, 3.863, 5.643], [5.94, 1.457, 12.182], [4.609, 5.676, 9.478], [4.02, 1.155, 5.114], [2.658, 3.753, 10.793], [0.466, 9.962, 14.312], [5.699, 7.018, 12.158], [8.201, 5.135, 6.95], [9.337, 1.757, 5.52], [6.716, 5.608, 6.381], [10.241, 1.393, 11.916], [8.079, 3.522, 6.977], [2.84, 0.066, 7.152], [6.01, 0.874, 8.143], [5.778, 4.966, 10.362], [5.057, 2.26, 5.801], [9.622, 5.495, 6.179], [9.634, 1.226, 10.394], [6.494, 0.562, 10.964], [3.342, 8.028, 7.427], [1.396, 0.926, 5.073], [5.08, 5.308, 6.368], [2.632, 9.419, 10.848], [6.529, 5.699, 11.638], [7.493, 1.018, 7.464], [2.182, 0.027, 11.928], [3.78, 2.863, 11.562], [1.676, 6.366, 5.967], [3.242, 5.138, 10.172], [6.944, 7.524, 16.095], [9.975, 2.536, 9.486], [4.261, 6.503, 5.57], [3.409, 9.802, 9.48], [7.697, 2.416, 14.113], [0.707, 5.04, 6.317], [10.308, 8.908, 10.473], [0.707, 1.94, 7.345], [7.249, 2.331, 18.206], [5.08, 1.998, 7.414], [5.515, 8.114, 16.676], [9.045, 4.666, 22.388], [5.371, 0.623, 16.227], [8.919, 7.451, 19.85], [3.794, 2.08, 23.494], [7.294, 2.081, 23.496], [5.524, 2.184, 20.002], [5.543, 6.029, 23.869], [2.027, 8.839, 18.655], [2.034, 10.207, 20.308], [8.707, 4.202, 15.539], [0.312, 7.737, 18.255], [9.138, 8.996, 18.274], [0.29, 8.803, 22.112], [9.046, 3.224, 23.918], [3.793, 8.802, 22.109], [3.589, 7.524, 18.118], [5.5, 3.553, 16.414], [3.798, 6.081, 21.91], [7.325, 8.662, 14.965], [5.637, 7.44, 19.735], [7.288, 8.801, 22.111], [9.038, 9.915, 22.395], [7.292, 6.082, 21.91], [9.039, 0.781, 23.868], [0.303, 2.188, 17.792], [0.288, 6.319, 19.759], [5.541, 9.919, 22.398], [7.298, 3.552, 22.102], [2.043, 3.222, 23.912], [0.347, 1.101, 19.795], [9.374, 9.974, 16.508], [5.526, 3.61, 18.5], [9.04, 4.918, 20.181], [0.294, 6.083, 21.909], [5.546, 4.669, 22.387], [5.542, 0.784, 23.875], [0.29, 7.326, 23.498], [9.11, 2.235, 19.902], [3.792, 7.327, 23.498], [2.248, 7.99, 14.004], [9.038, 8.47, 23.923], [5.504, 4.93, 20.271], [0.442, 0.669, 16.348], [2.04, 7.445, 20.123], [7.316, 6.273, 19.815], [0.292, 2.079, 23.492], [2.041, 6.027, 23.865], [3.796, 3.551, 22.1], [2.042, 0.78, 23.865], [0.29, 0.832, 21.909], [7.206, 9.943, 18.407], [7.285, 0.984, 19.769], [7.288, 7.326, 23.499], [2.043, 2.248, 19.79], [3.93, 2.256, 15.857], [2.041, 9.914, 22.393], [5.416, 9.01, 18.542], [3.733, 6.19, 19.793], [3.736, 10.091, 18.402], [0.554, 10.276, 18.286], [2.042, 8.839, 16.477], [0.45, 4.959, 18.26], [3.8, 0.832, 21.911], [2.042, 8.47, 23.921], [3.782, 1.086, 19.783], [9.717, 3.879, 13.078], [7.289, 0.832, 21.912], [0.294, 3.552, 22.098], [5.539, 8.473, 23.927], [2.046, 4.666, 22.387], [9.042, 6.029, 23.867], [5.544, 3.226, 23.913], [7.15, 4.959, 18.299], [8.956, 3.652, 18.304], [6.164, 9.459, 11.084], [4.009, 1.051, 13.7], [2.065, 3.68, 18.198], [5.512, 10.198, 20.287], [0.659, 7.11, 14.858], [2.184, 6.098, 15.707], [2.533, 10.066, 13.881], [4.841, 3.257, 14.03], [2.392, 3.384, 16.275], [5.996, 10.247, 14.578], [9.368, 0.154, 13.3], [3.499, 7.659, 15.991], [3.815, 4.834, 18.309], [10.119, 1.882, 14.834], [3.751, 8.6, 11.706], [2.072, 4.95, 20.249], [4.323, 9.052, 14.565], [2.339, 0.796, 15.562], [3.92, 2.23, 18.007], [7.948, 7.532, 17.361], [6.633, 4.206, 14.826], [9.114, 10.216, 20.132]]}, "structure_after_r2SCAN": {"cell_angstrom": [10.5, 10.5, 29.0], "elements": "O O Si O O O O O O Si Si O Si Si Si O O O Si O O O Si O O O Si Si O O Si O O O Si O Si O O Si O O O O O Si O Si O Si Si O O Si Si Si O O O O O Si O O O O Si Si O O O O Hf O O Hf Hf O O Hf O O O Hf O O O O O O O O O Hf O O O Hf Hf O O Hf O Hf O O Hf O Hf O Hf O O O Hf O Hf Hf O O O O O Hf Hf O Hf Hf Hf Hf O O O O O O Hf O O O O Hf O O O Po O O Zr O Po O Zr O O Po Po Zr O O O O O O O O Zr O", "tags": "011110111000001011111011111000010110111000100010011000110110111011010101211221211111222112112222112221111222212121111222221121121111112211222222111111111111111111111111", "positions_angstrom": [[4.499, 5.243, 7.897], [2.073, 2.864, 9.535], [4.731, 2.214, 12.666], [6.918, 4.638, 12.693], [0.432, 6.149, 13.02], [5.368, 9.921, 7.727], [6.784, 6.133, 15.111], [10.318, 10.328, 9.669], [10.207, 5.274, 10.561], [0.792, 3.009, 8.548], [7.914, 2.068, 6.273], [8.447, 5.785, 8.407], [2.76, 0.124, 5.533], [0.438, 2.083, 5.763], [9.106, 6.247, 9.828], [2.792, 8.955, 5.12], [1.638, 4.085, 11.854], [9.696, 7.724, 9.539], [0.232, 4.852, 12.072], [7.971, 6.403, 10.94], [1.478, 8.426, 10.464], [0.823, 3.657, 5.378], [5.284, 8.082, 11.069], [5.855, 1.165, 9.675], [9.768, 8.984, 11.9], [8.169, 0.8, 10.719], [9.278, 3.08, 14.212], [3.788, 9.513, 7.92], [1.086, 4.467, 7.829], [6.609, 2.054, 5.268], [2.963, 7.455, 5.95], [4.966, 7.296, 9.652], [4.731, 3.863, 5.643], [6.049, 1.394, 12.135], [4.687, 5.67, 9.454], [4.02, 1.155, 5.114], [2.74, 3.72, 10.745], [0.65, 9.886, 14.239], [5.81, 6.953, 12.084], [8.201, 5.135, 6.95], [9.337, 1.757, 5.52], [6.716, 5.608, 6.381], [10.349, 1.306, 11.879], [8.079, 3.522, 6.977], [2.84, 0.066, 7.152], [6.01, 0.874, 8.143], [5.928, 4.976, 10.238], [5.057, 2.26, 5.801], [9.622, 5.495, 6.179], [9.731, 1.174, 10.371], [6.604, 0.509, 10.91], [3.342, 8.028, 7.427], [1.396, 0.926, 5.073], [5.08, 5.308, 6.368], [2.721, 9.382, 10.846], [6.671, 5.666, 11.536], [7.493, 1.018, 7.464], [2.275, -0.032, 11.937], [3.872, 2.785, 11.446], [1.676, 6.366, 5.967], [3.356, 5.119, 10.196], [7.254, 7.524, 15.755], [10.008, 2.518, 9.494], [4.261, 6.503, 5.57], [3.446, 9.822, 9.474], [7.839, 2.347, 14.007], [0.707, 5.04, 6.317], [10.425, 8.866, 10.41], [0.707, 1.94, 7.345], [7.463, 2.329, 17.95], [5.08, 1.998, 7.414], [5.867, 8.067, 16.468], [9.264, 4.653, 22.126], [5.575, 0.588, 16.082], [9.107, 7.448, 19.505], [4.012, 2.066, 23.231], [7.512, 2.067, 23.233], [5.744, 2.164, 19.77], [5.761, 6.015, 23.606], [2.261, 8.835, 18.369], [2.239, 10.187, 20.035], [8.887, 4.143, 15.384], [0.553, 7.737, 17.964], [9.373, 9.005, 17.956], [0.508, 8.789, 21.85], [9.265, 3.211, 23.655], [4.012, 8.789, 21.846], [3.876, 7.541, 17.874], [5.657, 3.55, 16.212], [4.016, 6.067, 21.647], [7.532, 8.687, 14.611], [5.874, 7.423, 19.479], [7.506, 8.788, 21.848], [9.256, 9.901, 22.133], [7.51, 6.069, 21.647], [9.257, 0.767, 23.605], [0.467, 2.242, 17.61], [0.493, 6.322, 19.482], [5.76, 9.905, 22.136], [7.516, 3.538, 21.839], [2.261, 3.208, 23.649], [0.534, 1.085, 19.558], [9.489, 10.154, 16.268], [5.756, 3.599, 18.289], [9.264, 4.921, 19.932], [0.512, 6.069, 21.646], [5.764, 4.655, 22.124], [5.761, 0.77, 23.612], [0.509, 7.312, 23.236], [9.307, 2.229, 19.664], [4.01, 7.313, 23.236], [2.448, 7.876, 13.751], [9.256, 8.457, 23.66], [5.721, 4.91, 20.014], [0.605, 0.794, 16.158], [2.268, 7.434, 19.828], [7.533, 6.242, 19.587], [0.51, 2.066, 23.229], [2.26, 6.013, 23.602], [4.014, 3.537, 21.837], [2.26, 0.766, 23.602], [0.508, 0.818, 21.646], [7.438, 9.886, 18.163], [7.515, 0.972, 19.503], [7.507, 7.313, 23.237], [2.238, 2.233, 19.564], [4.084, 2.227, 15.685], [2.26, 9.9, 22.13], [5.629, 9.008, 18.304], [3.969, 6.192, 19.538], [3.951, 10.096, 18.145], [0.781, 10.273, 17.997], [2.344, 8.69, 16.168], [0.638, 4.958, 17.992], [4.018, 0.818, 21.648], [2.26, 8.456, 23.658], [3.986, 1.068, 19.545], [9.75, 3.844, 12.856], [7.508, 0.819, 21.649], [0.512, 3.538, 21.835], [5.757, 8.46, 23.664], [2.264, 4.652, 22.124], [9.26, 6.015, 23.604], [5.763, 3.213, 23.65], [7.363, 4.979, 18.03], [9.166, 3.661, 18.045], [6.291, 9.406, 11.031], [4.117, 1.038, 13.632], [2.286, 3.689, 18.016], [5.727, 10.186, 20.019], [0.99, 7.01, 14.781], [2.563, 5.968, 15.488], [2.714, 9.958, 13.865], [4.967, 3.253, 13.878], [2.542, 3.329, 16.067], [6.178, 10.266, 14.422], [9.552, 0.028, 13.248], [3.856, 7.517, 15.771], [4.035, 4.853, 18.052], [10.329, 1.903, 14.606], [3.887, 8.594, 11.663], [2.289, 4.938, 19.97], [4.571, 9.009, 14.403], [2.532, 0.712, 15.519], [4.109, 2.255, 17.813], [8.416, 7.53, 16.856], [6.804, 4.165, 14.661], [9.352, 10.199, 19.857]]}, "run_times": ["melt and quench of 2 cells with the learned potential PET-MAD, 64 runs (168 atoms): 2,238 to 5,325 s each on 4 vCPUs (AMD EPYC, Intel Xeon).", "r²SCAN relaxation, 127 runs (168 atoms): 553 to 5,381 s each on 16 vCPUs (AMD EPYC, Intel Xeon).", "HSE06 single point, 4 runs (168 atoms): 785 to 1,457 s each on 16 vCPUs (AMD EPYC, Intel Xeon)."]}